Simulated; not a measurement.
{"formula": "LaPdPt2Ga2", "space_group": "Cmmm", "property": "electric field gradients and quadrupole couplings", "method": {"name": "r²SCAN", "program": "our DFT code", "known_error": "These runs use's own PAW data, which differ from the ground state's."}, "notes": ["The gradients are for atoms at rest. Vzz is the tensor's principal value of largest size. A coupling is the size of eQVzz/h, for the isotope's tabulated quadrupole moment Q (Stone, IAEA, INDC(NDS)-0833, 2021).", "Spin–orbit coupling is left out, which can move the gradients at and beside Pt. In our tests it moved some heavy elements' by next to nothing, and Bi's in Bi₂Se₃ by over half.", "We haven't compared a gradient at Pt with measurement, so the known error doesn't cover it."], "caution": "Some of these results are doubtful; see the notes after them.", "values": {"sites": {"La": {"Vzz_1e21_V_per_m2": -2.94, "asymmetry": 0.59, "isotope": "139La", "quadrupole_coupling_size_MHz": 14.7, "highest_NQR_line_MHz": 3.03}, "Pd": {"Vzz_1e21_V_per_m2": -2.81, "asymmetry": 0.13, "isotope": "105Pd", "quadrupole_coupling_size_MHz": 44.9, "highest_NQR_line_MHz": 13.4}, "Pt": {"Vzz_1e21_V_per_m2": -5.54, "asymmetry": 0.12, "Vzz_axis": "along a (towards a neighbouring Pt)"}, "Ga": {"Vzz_1e21_V_per_m2": -7.99, "asymmetry": 0.15, "isotope": "69Ga", "quadrupole_coupling_size_MHz": 33.0, "highest_NQR_line_MHz": 16.6}}}, "structure": {"cell": {"a": 5.626, "b": 9.774, "c": 3.994}, "sites": [["La", "2a", 0, 0, 0], ["Pd", "2c", 0.5, 0, 0.5], ["Pt", "4f", 0.25, 0.25, 0.5], ["Ga", "4i", 0, 0.3326, 0]], "relaxed_in": "r²SCAN", "starting_structure": "a calculated one from the Open Quantum Materials Database"}, "ground_state": {"method": "r²SCAN", "program": "our DFT code", "energy_above_hull_meV_per_atom": 40, "magnetic_order": "none"}, "notes_on_the_results": {"notes": ["Among the atoms of Pt, Vzz lies along 2 different directions.", "By Löwdin's projections in our DFT code, Pt's d orbitals hold 8.97 electrons, and dxy + dx²−y² − (dxz + dyz)/2 − dz² is +0.09, with z along the axis of Vzz. These counts move charge from anions to cations, so they compare only between sites with like neighbours, and to about 0.03 electron. A positive imbalance makes Vzz more positive, but uneven p orbitals, which aren't counted, often outweigh it.", "The gradient at Pd and Pt is what is left of large parts that cancel. In our repeats of gradients over 0.3 × 10²¹ V/m² that passed our other checks, our DFT code's and VASP's sizes differed by over a quarter at 3 of 36 sites of Pd.", "At La, Pd and Ga, a coarser mesh of k-points may change the gradient by up to a quarter, or by 0.04 × 10²¹ V/m² where it is small.", "The remaining notes are on the crystal's structure and ground state.", "The crystal lies 40 meV per atom above another structure of this formula, one from Alexandria in space group P-3m1."]}, "run_times": {"this_property": ["Our DFT code, r²SCAN single point with electric field gradients (6 atoms, 3,600 k-points): 78 s on 4 vCPUs (Intel Xeon).", "Our DFT code, r²SCAN single point with electric field gradients on a coarser k-mesh as a check (6 atoms, 1,728 k-points): 22 s on 4 vCPUs (Intel Xeon).", "Our DFT code, r²SCAN single point (6 atoms, 800 k-points): 45 s on 4 vCPUs (Intel Xeon).", "Together these used 9.7 vCPU-minutes."]}}